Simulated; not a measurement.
{"formula": "CaTaB4", "space_group": "P6/mmm", "property": "optical response and colour of a metal", "method": {"name": "r²SCAN", "program": "dft", "known_error": "In our tests on 21 metals, its reflectance near 633 nm missed the measured one by 4 percentage points in the median, but by 19 to 28 in copper, TiN and AuAl₂, and in an earlier test by 38 in VN."}, "notes": ["The spectrum is that of independent particles, without local fields or spin–orbit coupling. The free electrons' damping isn't calculated, but taken as 0.1 eV. The transitions between bands are smeared by 0.1 eV, and their lifetimes, which would smooth peaks and dips, are left out.", "A reflectance is a flat surface's at normal incidence, and the colour is that of its mirror reflection in daylight. They and ε are means over polarisations. The film is free-standing and has that mean ε, and the sunlight is AM1.5G. The sphere is far smaller than the wavelength, and a value for a range is a mean over photon energy. The dip is the lowest clear local minimum from 390 to 750 nm, and its place is only rough.", "The lowest plasmon is taken as the first energy at which ε₁ rises through zero with an ε₂ under 2, or under 5 if that zero is sharp. The strongest peak of energy loss can lie far higher. Over 8 eV ε₁ often grazes zero, so the plasmon can be many eV wide, and another zero could have counted. Its energy hasn't been tested against measurement."], "values": {"unscreened_plasma_energy_of_free_electrons_eV": 4.56, "least_unscreened_plasma_energy_over_polarisations_eV": 3.37, "polarisation_of_plasmon_and_onset": "across c", "lowest_plasmon_eV": 19.84, "interband_onset_eV": null, "reflectance_percent": {"450 nm": 38, "550 nm": 52, "633 nm": 53, "650 nm": 53}, "permittivity_at_633_nm": {"ε1": 4.2, "ε2": 19}, "dip_in_reflectance": {"wavelength_nm": 450, "reflectance_percent": 38}, "interband_ε2": {"0.5 eV": 3.6, "0.75 eV": 5.8, "1 eV": 12, "1.25 eV": 17, "1.5 eV": 20, "2 eV": 19, "3 eV": 12, "5 eV": 10}, "colour_CIELAB": {"L*": 77, "a*": -2, "b*": 13, "C*": 13}, "sunlight_absorbed_by_an_opaque_piece_percent": 50, "daylight_through_a_10_nm_film_percent": 27, "width_of_hyperbolic_range_eV": 0.0, "absorption_of_a_small_sphere_in_water_um2_per_um3": {"400 to 700 nm": 16, "700 to 1350 nm": 4.2}, "mean_interband_ε2_from_800_to_2500_nm": 12}, "structure": {"cell": {"a": 3.1, "c": 7.465}, "sites": [["Ca", "1a", 0, 0, 0], ["Ta", "1b", 0, 0, 0.5], ["B", "4h", "1/3", "2/3", 0.2771]], "relaxed_in": "r²SCAN", "starting_structure": "a calculated one, made by putting other elements into a structure from the Materials Project or the Crystallography Open Database and relaxing it with the learned potential PET-OMat"}, "ground_state": {"method": "r²SCAN", "program": "dft", "energy_above_hull_meV_per_atom": 0, "magnetic_order": "none"}, "notes_on_the_results": {"notes": ["The free electrons' plasma energy is 4.56 eV (5.0 across c and 3.4 along c). The plasmon is given for light polarised across c, where the crystal conducts best. That polarisation's ε₁ first rises through zero at 0.88 eV, but with an ε₂ of 16 that is too damped to count as a plasmon. The lowest zero that is sharp, or has little loss, is the plasmon at 19.84 eV. By axis, the lowest plasmons are: none under 8 eV (a zero at 0.88 eV is too damped) across c and 0.76 eV along c.", "Up to 8 eV, the mean ε₂ of the transitions between bands has a local peak of 22 at 1.6 eV. For light polarised across c, the ε₂ of the transitions between bands is already over 1 at 0.3 eV, the lowest energy that is looked at, so no onset is given. A clear window, in which it stays under 1 just above the plasmon, is looked for only where the plasmon lies under 5 eV.", "At 633 nm, by axis, ε is −2.2 + 19i across c and 17 + 20i along c. Depending on the polarisation, it reflects 55% across c and 49% along c, a contrast of 6 points.", "Between 0.5 and 5 eV, a small sphere of it in water absorbs with its most prominent peak at 0.71 eV, where its cross-section for each volume is 8.9 μm² per μm³ and ε is −2.9 + 3.4i for the polarisation that absorbs most. By 5 eV that cross-section has risen further, to 43. The sphere's plasmon needs ε₁ near −3.5 and a small ε₂.", "From 1.69 eV to 2.53 eV, ε₁ is negative for one polarisation and positive for another, and that is the widest of several such stretches. But to count as hyperbolic it has to be larger in size than ε₂ in both, and no such range is 0.05 eV wide. Within that stretch it comes nearest at 2.29 eV, where ε is −2.1 + 14i across c and 3.0 + 20i along c."]}, "run_times": {"this_property": ["r²SCAN single point with independent-particle optics (6 atoms, 1,176 k-points, 32 empty bands): 3.0 min on 4 vCPUs (AMD EPYC)."]}}